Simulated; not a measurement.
{"formula": "Bi6ZnO8(SO4)2", "space_group": "C2", "property": "band gap under pressure", "method": {"name": "r²SCAN, from cells of slightly less and more volume with the shape and atoms relaxed, at 0 K", "program": "dft", "known_error": "In our tests of r²SCAN on nine mostly stiff crystals without moments, the gap's dE/d ln V was on average 1.0 eV from the measured one and its dE/dP 7 meV per GPa, though a soft crystal's error per GPa can be many times that."}, "notes": ["The slopes leave out spin–orbit coupling, which can change them.", "The remaining notes are on the crystal's structure and ground state.", "With spin–orbit coupling a gap in r²SCAN is usually too narrow, so it needn't be nearer the real one than the gap without."], "caution": "Some of these results are doubtful; see the notes after them.", "values": {"gap_slope_with_pressure_meV_per_GPa": -13.8, "gap_slope_with_log_volume_eV": 0.71, "least_direct_gap_slope_with_log_volume_eV": 2.6, "hydrostatic_bulk_modulus_GPa": 51.7}, "structure": {"cell": {"a": 15.268, "b": 5.613, "c": 11.163, "beta": 130.96}, "sites": [["Bi", "4c", 0.0208, 0, 0.6933], ["Bi", "4c", 0.1546, 0.5049, 0.6464], ["Bi", "4c", 0.16, 0.5799, 0.9946], ["Zn", "2a", 0, 0.0087, 0], ["S", "4c", 0.1507, 0.4595, 0.2906], ["O", "2b", 0, 0.2734, 0.5], ["O", "2b", 0, 0.7549, 0.5], ["O", "4c", 0.0696, 0.4878, 0.3207], ["O", "4c", 0.0909, 0.9307, 0.9482], ["O", "4c", 0.1167, 0.2433, 0.1903], ["O", "4c", 0.1381, 0.6706, 0.199], ["O", "4c", 0.163, 0.7319, 0.8139], ["O", "4c", 0.1727, 0.2353, 0.8168], ["O", "4c", 0.2288, 0.9341, 0.5624]], "relaxed_in": "r²SCAN", "starting_structure": "a guess, made by putting other elements into another crystal's structure, and relaxing or resizing it with learned potentials"}, "ground_state": {"method": "r²SCAN", "program": "dft", "energy_above_hull_meV_per_atom": 0, "band_gap_eV": 3.48, "band_gap_with_spin_orbit_eV": 3.11, "magnetic_order": "none"}, "notes_on_the_results": {"notes": ["With 2% less and more volume (steps of 0.02 in ln V), and the shape and atoms relaxed, the pressure changes by +1.12 and −0.95 GPa, which is a bulk modulus of 51.7 GPa. Each 1% of volume changes a by 0.45%, b by 0.37% and c by 0.30%, and the angles too.", "The r²SCAN gap changes by −15 meV when squeezed and by +13 meV when stretched, so dE/d ln V is 0.71 eV and dE/dP is −13.8 meV per GPa.", "The least direct gap changes by −56 meV when squeezed and by +49 meV when stretched, so its dE/d ln V is 2.60 eV and its dE/dP is −50.3 meV per GPa.", "A slope of under 1 eV in the volume is within the method's error, so even its sign is unsure.", "The remaining notes are on the crystal's structure and ground state.", "Without spin–orbit coupling, a wide gap in r²SCAN of an oxide of Bi is typically within about 10% of the measured edge of absorption."]}, "run_times": {"this_property": ["r²SCAN relaxation in a fixed cell, 7 runs (25 atoms, 120 k-points): from 39 s (3 steps) to 1.9 min (9 steps) on 16 vCPUs (AMD EPYC), summing to 8.3 min.", "r²SCAN single point with band energies, 3 runs (25 atoms, 24 k-points): from 14 s (bands at 29 k-points) to 35 s (bands at 51 k-points) on 16 vCPUs, summing to 65 s.", "Together these used 2.5 vCPU-hours."]}}